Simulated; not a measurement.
{"formula": "Fr2KDyCl6", "space_group": "Fm-3m", "property": "band gap", "method": {"name": "HSE06, without phonons or spin–orbit coupling, but for the values that name the coupling", "program": "our DFT code", "known_error": "In our tests on 19 halides to which it gave over 6 eV, HSE06 was 2 eV narrower than the measured gap on average."}, "notes": ["Real 4f levels can lie within the gap, and absorb light below it.", "The remaining notes are on the crystal's structure and ground state.", "Nearly all the compounds of Fr from which the hull is built are copies of like elements' compounds, so a missing competing phase is likelier than usual.", "Dy is calculated as trivalent, with its 4f electrons held in the core, so their moment and levels are left out. Its PAW file is pslibrary's, regenerated with an added f projector that was set by agreement with VASP.", "The ground state's values with spin–orbit coupling are our DFT code's without it, plus the changes that VASP finds in r²SCAN, since our DFT code can't add it with our PAW files that hold 4f electrons in the core."], "structure": {"cell": {"a": 11.101}, "sites": [["Fr", "8c", 0.25, 0.25, 0.25], ["K", "4a", 0, 0, 0], ["Dy", "4b", 0.5, 0.5, 0.5], ["Cl", "24e", 0.2646, 0, 0]], "relaxed_in": "r²SCAN+rVV10", "starting_structure": "a guess, made by putting other elements into another crystal's structure, with its cell estimated from like compounds, by learned potentials and a fit to DFT's volumes"}, "values": {"band_gap_eV": 6.39, "gap_type": "direct", "valence_top_at": "Γ", "conduction_bottom_at": "Γ", "least_direct_gap_eV": 6.39, "band_gap_with_spin_orbit_eV": 6.36, "least_direct_gap_with_spin_orbit_eV": 6.36}, "ground_state": {"method": "r²SCAN+rVV10", "program": "our DFT code", "energy_above_hull_meV_per_atom": 0, "band_gap_eV": 5.69, "band_gap_with_spin_orbit_eV": 5.66, "magnetic_order_without_4f_moments": "none"}, "notes_on_the_results": {"notes": ["The gap with spin–orbit coupling is HSE06's, less the 0.03 eV that the coupling takes from the gap in VASP's r²SCAN on this structure. That is only an estimate. The least direct gap with it is estimated in the same way. The coupling can't be added in our DFT code, since our PAW files with 4f electrons in the core are only scalar-relativistic."]}, "run_times": {"this_property": ["Our DFT code, HSE06 single point with band energies (10 atoms, 16 k-points, bands at 2 k-points): 97 s on 16 vCPUs (Intel Xeon)."]}}